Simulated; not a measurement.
{"property": "binding of a point defect to a dislocation", "host": "ZnSe", "host_structure": "zinc-blende", "dislocation": "30° Shockley partial", "burgers_vector": "1/6⟨112⟩, 2.31 Å long", "line": "⟨110⟩", "glide_plane": "{111}", "core": "Zn core", "form": "glide set, unreconstructed", "defect": "Fe in place of Zn", "series": ["Substitutes for Zn, and its vacancy, at the 30° Shockley partial (Zn core) in ZnSe, by defect", "Fe in place of Zn at the dislocations of ZnSe, by dislocation"], "definition": "The defect's energy in the perfect crystal less that at its best place found at the core, each over the same cell without it, so that a positive value means attraction. The defect is defined by the atoms added and removed, and may take any shape. The main value has the Fermi level at the middle of each method's own gap, and on each side the charge that HSE06 makes stable there, among those found. The cores' own bands keep their filling.", "cell": "A periodic cell of 576 atoms, 16.0 Å long along the line, has two straight dislocations of opposite sign, joined by a ribbon of intrinsic stacking fault. Each lies 19 Å from the nearest other, and the cell was strained to cancel its mean stress, except along the line. The two cores are chemically unlike, and can carry opposite charges, which shifts each one's electrostatic potential. One dislocation takes the defect.", "method": "Plane-wave PAW DFT in our DFT code, at 0 K, with no vibrations or spin–orbit coupling. Every run has a cutoff of 330 eV (the middle of its fade, and below the program's default for many elements), with our DFT code's larger frozen core for Se, and Gaussian smearing of 0.01 eV. r²SCAN relaxed the structures, at its own lattice. The values in HSE06 and a dielectric-dependent r²SCAN hybrid (15.6% exact exchange, which is 1/ε∞ in r²SCAN) are single points on those. Each supercell's energy follows our DFT code's search for lower electronic states, magnetic ones included. The reference is a perfect supercell of 576 atoms with the same length along the line. Forces are under 0.02 eV/Å, at the k-point (¼, ¼, ¼). Charged cells have Kumagai and Oba's correction, with r²SCAN's static permittivity (a mean of 9.5), and the two cells are aligned by the potential at the atoms farthest from the cores. A charge counts only where our own test finds its carriers bound to the defect, and not spread through the cell or along a core. A carrier that only a hybrid's own relaxation would trap is missed.", "search": "At the core the learned potential PET-OMat made 56 relaxations, from unlike sites and from random leaps. At each charge of the main search another learned potential relaxed 34 starts. DFT relaxed 23 structures: the lowest of those and some sites picked for their strain or bonding, and at other charges its own lowest and some with a bond opened. The perfect crystal was searched likewise, with 6 in DFT.", "known_errors": "This kind of calculation missed its small check against measurements. In Si, r²SCAN binds neutral O 44% and neutral B 90% more strongly than measured, and neutral Au 53% more weakly, though measurements average over sites. A weaker check of sites, mostly against images of nitride alloys, passed with 9 of 10: in eight cases in GaN, AlN and diamond (four from one experiment) r²SCAN puts the solute on the observed side of the core, as its size alone would, and in GaN it picks the dislocation that gathers more Al, but not the one that gathers more Mg. Binding energies in other hosts, and the charge levels, are unchecked. In 15 repeats, a cell with 1.8 times the atoms changed r²SCAN's binding by 0.025 eV (3%) on average, and by up to 0.08 eV (20%) for a charged dopant in GaAs. In 5, a longer line changed it by 0.016 eV (1%) on average. In 29 random cases, two searches from different seeds, one twice as wide and neither with exchanges of atoms, gave main values within 0.05 eV in 25. For a vacancy and an interstitial in SiC they differed by 0.6 and 0.7 eV (19 and 66%). In 6 cases the energy at some charge differed by over 0.1 eV, so the other charges and the levels are less sure. On 67 bindings in 14 semiconductors, r²SCAN in VASP differed by 0.024 eV (2%) on average, and at most by 0.18 eV (43%), for Cu in InP. That leaves out five in which VASP ended in another spin state, and those in which it gave no value. In 58 tests of r²SCAN, PBEsol and RPBE on small cells, these settings gave forces within 0.5% of those at 600 eV with the default cores.", "charge": {"at_the_core": 0, "in_the_perfect_crystal": 0}, "binding_energy_eV": {"r²SCAN": 0.07, "HSE06": 0.07, "dielectric-dependent r²SCAN hybrid": 0.07}, "by_charge": {"+2": {"r²SCAN at the core": "leaves holes in a band", "r²SCAN in the perfect crystal": "leaves holes in a band"}, "+1": {"r²SCAN at the core": "not calculated", "r²SCAN in the perfect crystal": "4 Se at 2.42 Å, 5.0 μB"}, "0": {"r²SCAN at the core": "4 Se at 2.46–2.51 Å, 4.0 μB", "r²SCAN in the perfect crystal": "4 Se at 2.46 Å, 4.0 μB", "binding_eV": {"r²SCAN": 0.07, "HSE06": 0.07}}, "−1": {"r²SCAN at the core": "3 Se + 1 Zn at 2.35–2.67 Å, 3.0 μB", "r²SCAN in the perfect crystal": "4 Se at 2.44–2.45 Å, 3.1 μB, and metastable, as freeing carriers to a band gains 0.17 eV"}, "−2": {"r²SCAN at the core": "4 Se + 1 Zn at 2.45–2.80 Å, 4.0 μB, but not stable while the clean core is neutral, so the core itself may hold these carriers", "r²SCAN in the perfect crystal": "leaves electrons in a band"}, "−3": {"r²SCAN at the core": "4 Se + 1 Zn at 2.47–2.83 Å, 3.0 μB, but not stable while the clean core is neutral, so the core itself may hold these carriers", "r²SCAN in the perfect crystal": "not calculated"}}, "charge_levels": {"about": "Transitions between the charges that count, in eV above the perfect crystal's valence edge, so with no shallow, hydrogen-like ones. HSE06 has only the charges that r²SCAN makes stable, or nearly so, in or near its gap, at the core or in the crystal. The core's are given only within the window in which the clean core stays neutral, as judged by the clean array's bands and by opening or forming a bond to trap two carriers, with like trials of one.", "r²SCAN": {"crystal's_gap": 1.88, "window": [0.57, 1.56], "at_the_core": {"0/−1": 1.29}, "binding_eV_with_the_Fermi_level_at_the_window's_ends": [0.07]}, "HSE06": {"crystal's_gap": 2.42, "in_the_perfect_crystal": {"+1/0": 0.3}, "window": [0.62, 2.0], "at_the_core": {"0/−1": 1.9}, "binding_eV_with_the_Fermi_level_at_the_window's_ends": [0.07]}}, "by_place": {"about": "r²SCAN's binding at each unlike place that it relaxed, with the charge 0 there and in the perfect crystal.", "columns": ["x from the core's middle (Å)", "y", "the clean site's volume (% over the crystal's)", "nearest atoms", "binding (eV)"], "rows": [[1.8, -3.4, 4.1, "4 Se at 2.46–2.51 Å", 0.07], [-3.2, 0.0, -1.0, "4 Se at 2.43–2.52 Å", 0.05], [0.0, 0.2, 14.5, "3 Se at 2.37–2.38 Å", 0.04], [3.2, -0.1, -1.0, "4 Se at 2.43–2.52 Å", 0.04], [-1.2, 3.3, -2.3, "4 Se at 2.42–2.48 Å", 0.03], [2.4, 3.3, -2.3, "4 Se at 2.42–2.47 Å", 0.01], [-9.8, -9.9, 0.0, "4 Se at 2.46 Å", 0.0, "between the dislocations"]]}, "structures_in_r²SCAN": {"about": "Of the main states. Atoms are given in Å from the guest, with z along the line, and at the core y normal to {111}. The crystal's nearest neighbours are 2.45 Å apart. A Löwdin charge depends on its basis, and suits only a comparison of the two places.", "clean_core": {"period_ang": 4.01, "in_8.01_ang_of_line": {"rings_of_3_4_5_or_7_atoms": {}, "atoms_without_their_four_usual_neighbours": {"Zn bonded to 3 Se": 2}}, "shortest_and_longest_bonds_ang": {"Zn–Se": [2.36, 2.52]}, "least_and_greatest_bond_angle_deg": [94, 125]}, "at_the_core": {"ang_from_the_core's_middle": 3.9, "side": "away from the extra half-plane (stretched)", "clean_site's_Voronoi_volume_percent_over_the_crystal's": 4.1, "clean_site's_neighbours": {"Se": 4}, "nearest_atoms": "4 Se at 2.46–2.51 Å", "ang_off_its_site": 0.02, "host_atoms_that_moved_over_0.3_bonds": 0, "Lowdin_charge_e": 1.0, "moment_added_to_the_cell_muB": 4.0, "guest's_Hirshfeld_moment_muB": 3.49, "atoms": ["Fe 0.00 0.00 0.00", "Se 1.20 -0.79 2.00", "Se 1.17 -0.81 -2.01", "Se -2.35 -0.73 -0.39", "Se 0.23 2.48 0.29", "Zn -3.58 0.00 1.59", "Zn 1.14 -3.28 1.92", "Zn 0.02 -0.01 4.00", "Zn -2.37 -3.23 -0.28", "Zn 3.53 -0.01 -1.92", "Zn 0.01 -0.02 -4.02", "Zn 1.44 3.36 -1.70", "Zn 1.14 -3.29 -2.09", "Zn -1.80 3.58 0.83", "Zn 3.56 0.00 2.09", "Zn -3.60 0.00 -2.42", "Zn 1.45 3.38 2.31", "Se -2.34 -0.72 3.64"]}, "in_the_perfect_crystal": {"nearest_atoms": "4 Se at 2.46 Å", "ang_off_its_site": 0.0, "host_atoms_that_moved_over_0.3_bonds": 0, "Lowdin_charge_e": 1.0, "moment_added_to_the_cell_muB": 4.0, "guest's_Hirshfeld_moment_muB": 3.48, "relaxation_volume_from_the_cell's_pressure_ang3": 0.8, "atoms": ["Fe 0.00 0.00 0.00", "Se 1.16 -0.80 2.01", "Se 1.14 -0.83 -2.01", "Se -2.32 -0.83 -0.01", "Se 0.01 2.46 0.02", "Zn -1.15 3.27 -1.99", "Zn 3.46 0.00 -2.00", "Zn 1.16 -3.26 2.00", "Zn -3.47 0.00 2.00", "Zn -3.48 0.00 -2.00", "Zn 0.00 0.00 4.01", "Zn 1.16 -3.28 -2.01", "Zn 3.48 0.00 2.01", "Zn -2.32 -3.28 0.00", "Zn -0.01 0.00 -4.02", "Zn 2.32 3.28 0.01", "Zn -1.16 3.28 2.02"]}}, "run_times": ["r²SCAN relaxation of the host alone in the dipole's cell, with a search for lower electronic states, in our DFT code (576 atoms): 45 s on one H100.", "a search of a defect's sites and shapes, with the learned potential PET-OMat, 2 runs (576 atoms): 161 to 299 s each on 16 vCPUs (AMD EPYC, Intel Xeon).", "r²SCAN relaxation of the defect in the dipole's cell, with a search for lower electronic states, in our DFT code, 23 runs (576 atoms): 90 to 555 s each on one H100.", "relaxations with a learned potential, and not DFT, 10 runs (576 atoms): 2 to 11 s each on one shared H100.", "r²SCAN relaxation of the host after the guest has left, in the dipole's cell, with a search for lower electronic states, in our DFT code, 4 runs (576 atoms): 49 to 59 s each on one H100.", "HSE06 single point of the defect in the dipole's cell, with a search for lower electronic states, in our DFT code, 3 runs (576 atoms): 566 to 618 s each on one H100.", "HSE06 single point of the host alone in the dipole's cell, with a search for lower electronic states, in our DFT code (576 atoms): 102 s on one H100.", "r²SCAN relaxation of carriers that the clean core traps, in the dipole's cell, with a search for lower electronic states, in our DFT code, 6 runs (576 atoms): 46 to 294 s each on one H100.", "HSE06 single point of carriers that the clean core traps, in the dipole's cell, with a search for lower electronic states, in our DFT code (576 atoms): 100 s on one H100.", "dielectric-dependent r²SCAN hybrid single point of the defect in the dipole's cell, with a search for lower electronic states, in our DFT code (576 atoms): 567 s on one H100.", "dielectric-dependent r²SCAN hybrid single point of the host alone in the dipole's cell, with a search for lower electronic states, in our DFT code (576 atoms): 134 s on one H100.", "r²SCAN relaxation of the host alone in the perfect supercell, with a search for lower electronic states, in our DFT code (576 atoms): 46 s on one H100.", "r²SCAN relaxation of the defect in the perfect supercell, with a search for lower electronic states, in our DFT code, 6 runs (576 atoms): 101 to 350 s each on one H100.", "HSE06 single point of the defect in the perfect supercell, with a search for lower electronic states, in our DFT code, 3 runs (576 atoms): 498 to 663 s each on one H100.", "HSE06 single point of the host alone in the perfect supercell, with a search for lower electronic states, in our DFT code (576 atoms): 96 s on one H100.", "dielectric-dependent r²SCAN hybrid single point of the defect in the perfect supercell, with a search for lower electronic states, in our DFT code (576 atoms): 643 s on one H100.", "dielectric-dependent r²SCAN hybrid single point of the host alone in the perfect supercell, with a search for lower electronic states, in our DFT code (576 atoms): 143 s on one H100."]}